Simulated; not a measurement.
{"formula": "Sc4TiN4", "space_group": "I4/m", "property": "Raman spectrum", "method": {"name": "harmonic modes at Γ, from force constants by perturbation theory in r²SCAN", "program": "The DFT code, with our own scripts for the modes and their symmetries", "known_error": "In our tests on 8 metals, half of 23 measured Raman lines were met within 2.1%, but three were 13 to 15% off."}, "notes": ["Only a few kinds of bond are examined in naming a mode's motion, so it may also stretch others.", "The lines' areas aren't calculated.", "The k-points can move a metal's low modes far: in our tests a denser mesh raised one by half in one metal, and made a large imaginary one real in another."], "caution": "Some of these results are doubtful; see the notes after them.", "values": {"lines_allowed_by_symmetry": 10, "strongest_line_cm-1": null, "strongest_line_percent_of_area": null, "strongest_line_efficiency_1e-9_per_cm_per_sr": null, "total_efficiency_1e-9_per_cm_per_sr": null, "lines": [{"frequency_cm-1": 267, "symmetry": "Ag", "kinetic_energy_and_motion": "Sc 99%"}, {"frequency_cm-1": 276, "symmetry": "Bg", "kinetic_energy_and_motion": "Sc 95%"}, {"frequency_cm-1": 290, "symmetry": "Eg", "kinetic_energy_and_motion": "Sc 96%"}, {"frequency_cm-1": 337, "symmetry": "Ag", "kinetic_energy_and_motion": "Sc 98%"}, {"frequency_cm-1": 340, "symmetry": "Bg", "kinetic_energy_and_motion": "Sc 88%"}, {"frequency_cm-1": 419, "symmetry": "Bg", "kinetic_energy_and_motion": "N 87%; stretches Ti–N and Sc–N"}, {"frequency_cm-1": 452, "symmetry": "Eg", "kinetic_energy_and_motion": "N 96%; stretches Sc–N"}, {"frequency_cm-1": 494, "symmetry": "Ag", "kinetic_energy_and_motion": "N 99%"}, {"frequency_cm-1": 554, "symmetry": "Ag", "kinetic_energy_and_motion": "N 97%; stretches Sc–N"}, {"frequency_cm-1": 599, "symmetry": "Bg", "kinetic_energy_and_motion": "N 97%; stretches Sc–N"}], "optical_modes_by_where_symmetry_allows_them": {"Raman": "4Ag + 4Bg + 2Eg", "infrared": "2Au + 4Eu", "neither Raman nor infrared": "2Bu"}}, "structure": {"cell": {"a": 7.015, "c": 4.5}, "sites": [["Sc", "8h", 0.1901, 0.3911, 0], ["Ti", "2a", 0, 0, 0], ["N", "8h", 0.0957, 0.7103, 0]], "relaxed_in": "r²SCAN", "starting_structure": "a calculated one from the Alexandria database"}, "ground_state": {"method": "r²SCAN", "program": "dft", "energy_above_hull_meV_per_atom": 69, "magnetic_order": "none"}, "notes_on_the_results": {"notes": ["In r²SCAN the crystal has no gap, so any laser would be in resonance.", "A separate calculation of its harmonic spectrum, by frozen waves, found no imaginary mode at its own wavevectors."]}, "run_times": {"this_property": ["r²SCAN DFPT Γ-point phonons with their ground state (9 atoms, 864 k-points): 11 min on 16 vCPUs (Intel Xeon)."]}}